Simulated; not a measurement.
{"formula": "BaZn(SeO3)2", "space_group": "P2_1/c", "property": "relaxed structure and formation energy", "method": {"name": "r²SCAN", "program": "dft", "known_error": "On oxides and halides in our tests, it missed measured formation enthalpies by 0.07 eV per atom and volumes by 1% on average. Its competing phases and elements may have used any of our builds. Put on one zero, their energies agreed within 0.13 meV per atom in nine of ten, but about one magnetic run in fifty ended in another state."}, "notes": ["The hull is built from a list of measured and predicted phases of these elements, in the same method. Most of those were relaxed by a learned potential and then loosely by DFT, which in a few left the potential's cell as it was.", "A label such as Se1 counts that element's sites, in the structure's order.", "A crystal with this formula and space group has been made, but this one began from another, predicted structure, and needn't have the same arrangement of atoms.", "The formation energy is relative to bcc Ba, hcp Zn, trigonal Se and O₂ molecules.", "The gap in r²SCAN is typically 20 to 30% too narrow, by our tests."], "values": {"formation_energy_eV_per_atom": -1.621, "energy_above_hull_meV_per_atom": 9, "cohesive_energy_eV_per_atom": 4.18, "band_gap_eV": 4.73, "gap_is_direct": false, "least_direct_gap_eV": 4.76, "density_g_per_cm3": 4.63, "volume_Å3_per_atom": 16.38, "magnetic_order": "none", "dimensions_of_bonding": 3, "is_polar": false, "nearest_neighbours_Å": {"Se–O": 1.67, "Zn–O": 1.93, "Ba–O": 2.69}, "neighbours": {"Ba": "9 O at 2.69 to 3.10 Å", "Zn": "5 O (4 at 1.93 to 2.04 and 1 at 2.61 Å)", "Se1 and Se2": "3 O at 1.67 to 1.72 Å [SeO₃ trigonal pyramid]", "O1": "1 Se at 1.68 Å and 2 Ba at 2.70 and 2.84 Å", "O2 and O3": "1 Se at 1.71 Å, 1 Zn at 1.93 to 1.94 Å (Se–O–Zn 122 to 127°) and 1 Ba at 2.82 to 2.86 Å", "O4 and O5": "1 Se at 1.72 Å, 1 Zn at 2.00 to 2.04 Å (Se–O–Zn 109 to 119°) and 2 Ba at 2.89 to 3.10 Å", "O6": "1 Se at 1.67 Å, 1 Zn at 2.61 Å and 1 Ba at 2.69 Å"}, "shortest_distances_of_other_pairs_Å": {"Ba–Zn": 3.71}, "lowest_mixture_of_other_formulas": [{"formula": "BaSeO3", "space_group": "P2_1/m", "share_of_atoms": 0.5, "formation_energy_eV_per_atom": -2.066, "structure_is_from": "the Materials Project"}, {"formula": "ZnSeO3", "space_group": "Pbca", "share_of_atoms": 0.5, "formation_energy_eV_per_atom": -1.193, "structure_is_from": "the Materials Project"}], "energy_above_that_mixture_meV_per_atom": 8}, "measured": ["Measured on BaZn(SeO3)2 (monoclinic): optical gap 3.8 eV.", "Measured on BaZn(SeO3)2 (phase not stated): optical gap 3.8 eV (monoclinic)."], "structure": {"cell": {"a": 5.812, "b": 13.123, "c": 8.604, "beta": 92.92}, "sites": [["Ba", "4e", 0.21, 0.2003, 0.2045], ["Zn", "4e", 0.352, 0.6392, 0.5803], ["Se", "4e", 0.2483, 0.6324, 0.9489], ["Se", "4e", 0.2588, 0.0063, 0.7857], ["O", "4e", 0.009, 0.6754, 0.0288], ["O", "4e", 0.1556, 0.5785, 0.4168], ["O", "4e", 0.184, 0.6722, 0.7619], ["O", "4e", 0.3087, 0.1182, 0.8865], ["O", "4e", 0.4544, 0.7209, 1.0061], ["O", "4e", 0.4662, 0.0295, 0.2266]], "relaxed_in": "r²SCAN", "before_relaxation": {"source": "a calculated one from the Alexandria database", "space_group": "P2_1/c", "cell": {"a": 5.999, "b": 13.315, "c": 8.737, "beta": 91.35}, "sites": [["Ba", "4e", 0.2029, 0.1995, 0.1998], ["Zn", "4e", 0.3456, 0.6405, 0.576], ["Se", "4e", 0.2401, 0.6331, 0.9435], ["Se", "4e", 0.2743, 0.0067, 0.7822], ["O", "4e", 0.006, 0.6768, 0.0288], ["O", "4e", 0.1606, 0.5767, 0.4132], ["O", "4e", 0.165, 0.6665, 0.7562], ["O", "4e", 0.3254, 0.1193, 0.8825], ["O", "4e", 0.4438, 0.723, 0.9891], ["O", "4e", 0.4589, 0.0333, 0.2336]]}}, "notes_on_the_results": {"notes": ["DFT reaches this structure both by itself and after a learned potential has taken the relaxation's first steps. No distortion of lower symmetry was looked for, except any that an order of spins or orbitals brings, so the crystal may be unstable against one.", "Through its 9 O, Ba shares faces with 2 Ba, edges with 2 Zn and 1 Se, and corners with 3 Zn and 7 Se. Through its 5 O, Zn shares edges with 2 Ba and 1 Se, and corners with 3 Ba and 3 Se. Through its 3 O, Se1 shares an edge with 1 Ba, and corners with 3 Ba and 2 Zn. Through its 3 O, Se2 shares an edge with 1 Zn, and corners with 4 Ba and 1 Zn.", "The crystal lies 9 meV per atom above another structure of this formula, one from the Materials Project in space group P2_1/c too but with its atoms arranged differently. That structure has a formation energy of −1.631 eV per atom and 16.4 Å³ per atom, and is listed with 40 atoms in its primitive cell. On its own mesh of k-points, that structure's gap is 4.3 eV in r²SCAN.", "No moments survive from a start with parallel spins.", "The band gap is indirect, from the zone-boundary point k = (0.5, 0, 0) to a point near k = (0.45, 0, 0.29). At their nearest, the two edges' k-points lie 0.22 Å⁻¹ apart. The least direct gap lies at a point near k = (0.46, 0, 0.16). Here k is in the reciprocal axes of the conventional cell."]}, "run_times": {"relaxation_and_ground_state": ["The learned potential PET-MAD, first guess at the structure, which DFT may not use (40 atoms): 12 s on 4 vCPUs (Intel Xeon).", "r²SCAN single point, 3 runs (40 atoms): from 16 s (18 k-points, spin-polarised) to 18 s (60 k-points) on 16 vCPUs (AMD EPYC), summing to 52 s.", "r²SCAN relaxation, 2 runs (40 atoms): 17 s (12 k-points, 6 steps) and 31 s (16 k-points, 10 steps) on 16 vCPUs (AMD EPYC).", "r²SCAN single point with band energies, 3 runs (40 atoms, 16 k-points): from 16 s (bands at 10 k-points) to 26 s (bands at 59 k-points) on 16 vCPUs (AMD EPYC), summing to 62 s.", "Together these used 44 vCPU-minutes."]}}